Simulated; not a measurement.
{"formula": "BiSb3Se6", "space_group": "P2_1/m", "property": "point defect", "of": {"defect": "Sb vacancy", "site": ["Sb", "2e", 0.5865, 0.25, 0.6448]}, "method": {"name": "r²SCAN+rVV10 supercell at one k-point, searched from several starting structures in PBEsol, corrected for its size, and set against HSE06's band edges", "program": "VASP 6.6.1, with our DFT code for the band edges and the permittivity, and pydefect 0.10.1 for the correction"}, "notes": ["Charges from +3 to −3 were calculated, in a supercell of 60 atoms whose images lie 11.9 Å apart. There, at one mean-value k-point, away from Γ, VASP relaxed 47 defect structures with PBEsol, and then, with r²SCAN+rVV10, the best at each charge that the defect held. A relaxation stops, often at its first step in the second functional, once it is predicted to gain under 4 meV more in the first or 8 meV in the second, and that gain is counted. One that runs out of steps may have up to 50 meV left. The size correction (after Kumagai and Oba) uses a static permittivity of 31 to 135 by axis. Of three sites it is on the one that is lowest at a charge of −3, by 0.08 and 0.15 eV in PBEsol. Its other charges were started only there, and on another site its levels may differ.", "At a charge of −1 or above, the vacancy's holes can bond the anions around it in many ways. So further starting structures brought those anions together, or moved one towards the empty site. The most promising new structures, if any, were also relaxed in r²SCAN+rVV10, and count where it finds them clearly lower. A still lower one isn't ruled out.", "The remaining notes are on the crystal's structure and ground state.", "The ground state's band edges weren't searched for again with spin–orbit coupling, so its gap with that may be too wide. The ground state's two gaps alone don't show whether spin–orbit coupling has inverted the bands.", "Without spin–orbit coupling, the gap in r²SCAN+rVV10 of a compound of Pb, Bi or Po can be far wider than the real one, as it is in PbTe and Bi₂Te₃.", "With spin–orbit coupling a gap in r²SCAN+rVV10 is usually too narrow, unless the bands are inverted, so it needn't be nearer the real one than the gap without."], "caution": "Some of these results are doubtful; see the notes after them.", "structure": {"cell": {"a": 11.912, "b": 4.034, "c": 12.282, "beta": 105.68}, "sites": [["Bi", "2e", 0.1757, 0.25, 0.4963], ["Sb", "2e", 0.3521, 0.25, 0.9323], ["Sb", "2e", 0.5865, 0.25, 0.6448], ["Sb", "2e", 0.9426, 0.25, 0.1678], ["Se", "2e", 0.1313, 0.25, 0.9836], ["Se", "2e", 0.2521, 0.25, 0.2946], ["Se", "2e", 0.5859, 0.25, 0.9066], ["Se", "2e", 0.6128, 0.25, 0.4397], ["Se", "2e", 0.7589, 0.25, 0.2428], ["Se", "2e", 0.975, 0.25, 0.6204]], "relaxed_in": "r²SCAN+rVV10", "starting_structure": "a calculated one from the Alexandria database"}, "values": {"host_band_gap_eV": 0.83, "stable_charges": [1, -3], "transition_levels": [{"charges": "+1/-3", "above_valence_band_eV": 0.17, "below_conduction_band_eV": 0.65}], "formation_energy_with_fermi_level_at_valence_band_top_eV": {"+3": 1.02, "+2": 0.85, "+1": 0.67, "-1": 1.13, "-3": 1.36}, "formation_energy_with_fermi_level_in_mid_gap_eV": 0.12, "growth_for_these_energies": {"favours_the_defect": "most", "chemical_potentials_from_elements_at_0_K_eV": {"Sb": -0.71}, "in_equilibrium_with": ["the phases into which the crystal would decompose, in its place", "solid Sb₂Se₃ from the Materials Project", "solid SbSe₂ (structure by analogy)"]}, "opposite_growth": {"chemical_potentials_from_elements_at_0_K_eV": {"Sb": 0.0}, "in_equilibrium_with": ["the phases into which the crystal would decompose, in its place", "elemental Sb"], "adds_to_formation_energy_eV": 0.71}}, "ground_state": {"method": "r²SCAN+rVV10", "program": "our DFT code", "energy_above_hull_meV_per_atom": 23, "magnetic_order": "none"}, "notes_on_the_results": {"notes": ["Aligned by the mean electrostatic potential, HSE06's valence-band top lies 0.16 eV below r²SCAN+rVV10's, and its conduction-band bottom 0.12 eV above r²SCAN+rVV10's, whose gap is 0.55 eV with the supercell's settings. These values leave out spin–orbit coupling, which narrows the ground state's gap by 0.24 eV. Unless it is said below, a deep level stays put while those edges move, so its depth changes by that edge's shift.", "The level (+1/−3) takes more than one electron at once (negative U), and there the charge 0 lies 0.28 eV higher by a hydrogen-like estimate, −1 lies 0.11 eV higher and −2 lies 0.16 eV higher by a hydrogen-like estimate.", "At a charge of −3, its 5 nearest Se (at first 2.62 to 3.07 Å away) move by under 0.05 Å on average. At a charge of +1, one Se atom nearby moves 2.5 Å, into the empty site, and then has 2 Se at 2.37 Å.", "At a charge of −1 it or the atoms near it can rearrange, but the best such structure that was found misses being stable by 0.11 eV where it comes nearest: its 5 nearest Se (at first 2.62 to 3.07 Å away) move by up to 0.2 Å outwards and 0.7 Å inwards, and two Se have formed a bond of 2.38 Å.", "These energies put the crystal 23 meV per atom above its competing phases of other formulas, which is within the functional's error, so it is taken as level with them, which narrows the chemical potentials' range or fixes them.", "With the Fermi level less than 0.37 eV below the conduction-band bottom its energy is below zero, so it would form until it had pushed the Fermi level back.", "At a charge of +3 and +2, where it isn't stable, the last carriers may be the band's own, which only so small a cell holds near the defect. Only the nearest neighbours are listed, so longer bonds may be left out."], "on_the_method": {"known_error": "This sort of defect wasn't checked systematically, but donors' levels deeper than 0.1 eV were 0.4 eV from measured ones on average, and anion vacancies' 0.6 eV; formation energies were 0.5 eV off for Schottky and Frenkel pairs, nearly all in halides, and a like calculation of neutral oxygen vacancies was 0.8 eV off."}}, "run_times": {"this_property": ["Our DFT code, r²SCAN single point, 2 runs (20 atoms): 9 s (18 k-points) and 41 s (72 k-points) on 4 vCPUs.", "Our DFT code, r²SCAN single point with band energies, 2 runs (20 atoms, 48 k-points): 61 s (bands at 26 k-points) and 90 s (bands at 101 k-points) on 4 vCPUs (Intel Xeon 6975P-C).", "Our DFT code, r²SCAN single point with band energies (20 atoms, 48 k-points, bands at 53 k-points): 3 s on one H100 GPU.", "Our DFT code, HSE06 single point with band energies (20 atoms, 36 k-points, bands at 7 k-points): 2.4 h on 32 vCPUs (Intel Xeon).", "Our DFT code, r²SCAN single point with band energies (20 atoms, 36 k-points, bands at 4 k-points): 65 s on 4 vCPUs (Intel Xeon).", "Our DFT code, r²SCAN DFPT Γ-point phonons, permittivity and Born charges with their ground state (20 atoms, 48 k-points, 144-point k-mesh for the density and further k-points of its own for the field's response): 6.9 min on 16 vCPUs (AMD EPYC).", "Our DFT code, r²SCAN DFPT Γ-point phonons with their ground state (20 atoms, 180 k-points): 5.4 min on 16 vCPUs (AMD EPYC).", "pydefect, finite-size charge corrections, 51 runs: 2 to 6 s each on 4 vCPUs, summing to 2.9 min.", "Its runs, timed or not, include those on the perfect crystal, and any on an element, but not those behind its hull of competing phases."]}}